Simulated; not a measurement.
{"formula": "Ba3SrSi2", "space_group": "Pmc2_1", "property": "refractive index and optical absorption", "method": {"name": "r²SCAN by independent particles, moved to HSE06's gap, without excitons, local fields, phonons or spin–orbit coupling", "program": "dft", "known_error": "In our tests on 54 crystals with direct gaps over 1.2 eV, it missed the refractive index measured below the gap by 3% on average, while Abbe numbers were about a quarter too high, and absorption near the edge was often only half the measured."}, "caution": "The crystal's structure or ground state is in some doubt; see the notes after the results.", "structure": {"cell": {"a": 5.372, "b": 10.114, "c": 8.278}, "sites": [["Ba", "2a", 0, 0.0798, 0], ["Ba", "2a", 0, 0.3345, 0.3673], ["Ba", "2b", 0.5, 0.1685, 0.6642], ["Sr", "2b", 0.5, 0.4166, 0.0308], ["Si", "2a", 0, 0.3514, 0.7741], ["Si", "2b", 0.5, 0.1528, 0.2586]], "relaxed_in": "r²SCAN", "starting_structure": "a calculated one from the Alexandria database"}, "values": {"refractive_index_at_long_wavelengths": 3.88, "electronic_permittivity": 15.0, "refractive_index_at_589_nm": 3.69, "refractive_index_at_589_nm_by_polarisation": {"along a": 3.45, "along b": 3.59, "along c": 4.06}, "birefringence_at_long_wavelengths": 0.133, "birefringence_at_589_nm": 0.615, "abbe_number": null, "onset_of_direct_absorption_at_1_per_μm_eV": 0.64, "onset_above_band_gap_eV": 0.06, "onset_of_direct_absorption_at_10_per_μm_eV": 1.3, "direct_absorption_at_589_nm_per_μm": 63, "efficiency_of_an_ideal_solar_cell_0.5_μm_thick_by_direct_absorption_percent": 17.5}, "ground_state": {"method": "r²SCAN", "program": "dft", "energy_above_hull_meV_per_atom": 34, "magnetic_order": "none"}, "notes_on_the_results": {"notes": ["Every transition is moved up by 0.17 eV, which makes the least direct gap 0.59 eV, as in HSE06. That is also its band gap.", "The transition across r²SCAN's least direct gap, at Γ, is weak: its Kane energy 2|p|²/m is 0.41 eV, as a mean over polarisations (1.2 along a, 0.00 along b and 0.00 along c). The first transition at that point whose mean Kane energy is 1 eV or more lies 1.36 eV higher.", "Some polarisation reaches 1 per μm at 0.59 eV, and at 0.92 eV all of them do, a spread of 0.32 eV. By axis, it is first reached at 0.59 eV along a, 0.92 eV along b and 0.90 eV along c.", "Up to 8 eV, the mean ε₂, smoothed, has a peak of 22 at 2.0 eV.", "Light of 589 nm lies above the direct gap, so the index there is the real part of a complex one, which we haven't tested and which can change fast with the wavelength. The mean index doesn't rise from 656 nm to 486, where it is 4.57 and 2.84, so it has no Abbe number.", "Sunlight (AM1.5G) offers 62.8 mA/cm² above the band gap of 0.59 eV, of which a film 500 nm thick on a mirror, with no reflection at its front, absorbs 59.6. With only the radiative loss of a perfect absorber with that gap, a film's efficiency would be 17.5%.", "The onsets share the error of HSE06's gap. In our tests on 27 semiconductors to which it gave under 1 eV, HSE06 missed the measured gap by 0.2 eV on average.", "The remaining notes are on the crystal's structure and ground state.", "In r²SCAN, a gap as narrow as this crystal's is often half the real one, or less."]}, "run_times": {"this_property": ["HSE06 single point with band energies (12 atoms, 32 k-points, bands at 2 k-points): 21 s on 32 vCPUs (AMD EPYC).", "r²SCAN single point with independent-particle optics, 2 runs (12 atoms, 90 k-points): 69 s (1 k-point for the optics, 57 empty bands) and 28 min (116 empty bands) on 4 vCPUs (AMD EPYC).", "Together these used 2.1 vCPU-hours."]}}